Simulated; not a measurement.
{"formula": "Ta3CSe3", "space_group": "R-3", "property": "orbital make-up of the electronic states", "method": {"name": "r²SCAN+rVV10, with Löwdin's projections of the states", "program": "our DFT code", "known_error": "In our tests on 61 crystals, our DFT code and VASP agreed within 0.05 eV on a centre and 1 point on a share nine times in ten, but another choice of orbitals often changes a share by 10 to 60% of itself, and typically moves a centre by 0.1 eV, or by 0.3 for an early metal's d and 0.7 for a metal's p."}, "notes": ["Our DFT code projects the states on free atoms' orbitals, made orthogonal by Löwdin's method, and our own script averages over energy, so counts and shares are approximate.", "A shell's centre is the mean energy of the middle 80% of its filled states, over all its element's atoms, and its marks are the means around their 10% and 90% points. Its count includes its share of the bonds, so a formally empty shell has one too.", "Energies are from the Fermi level, and states are counted down to −17 eV. A shell may have gaps between its marks, so its centre is a mean and needn't be a level. Weight in a distant band can pull a mark far out, and the centre too.", "Densities of states are of both spins, and are converged to about 5%, except beside narrow peaks and in dips. Those at the Fermi level are averaged over about 0.1 eV, so beside a steep edge they take in its tail.", "The rest of the states lies in shells that aren't named, such as most elements' outer s, or in no orbital, as between the atoms. Most metals' empty p shells aren't projected on, so their neighbours' counts and shares take in part of that weight.", "These states are calculated without spin–orbit coupling, which would split Se 4p and Ta 5d."], "values": {"filled_shells": {"Ta 5d": {"electrons_per_atom": 3.9, "centre_eV": null, "lower_mark_eV": null, "upper_mark_eV": -0.9}, "C 2p": {"electrons_per_atom": 3.3, "centre_eV": -5.32, "lower_mark_eV": -7.0, "upper_mark_eV": -3.3}, "Se 4p": {"electrons_per_atom": 4.3, "centre_eV": -3.9, "lower_mark_eV": -6.2, "upper_mark_eV": -1.9}}, "states_at_the_fermi_level_per_eV_per_atom": 0.39, "mean_states_per_eV_per_atom_in_ranges_from_the_fermi_level": {"−1.5 to 0 eV": 0.24, "−0.3 to 0 eV": 0.39, "0 to 0.3 eV": 0.51, "0 to 1.5 eV": 0.41}, "shares_at_the_fermi_level_percent": {"Ta 5d": 64, "Se 4p": 27, "C 2p": 5, "the rest": 5}, "states_at_the_fermi_level_per_eV_per_atom_of_its_element": {"Ta 5d": 0.57, "C 2p": 0.13, "Se 4p": 0.24}}, "structure": {"cell": {"a": 5.713, "c": 27.359}, "sites": [["Ta", "18f", -0.0001, 0.3512, 0.0444], ["C", "6c", 0, 0, 0.3334], ["Se", "18f", -0.0002, 0.3298, 0.8923]], "relaxed_in": "r²SCAN+rVV10", "starting_structure": "a calculated one from the Alexandria database"}, "ground_state": {"method": "r²SCAN+rVV10", "program": "our DFT code", "energy_above_hull_meV_per_atom": 82, "magnetic_order": "none"}, "notes_on_the_results": {"notes": ["Part of Ta 5d lies far down, among the s bands, which pull its lower mark down to −9.3 eV, and can pull its centre too, which comes out at −3.73 eV, so neither is given as a value.", "Within 1.5 eV of the Fermi level the density of states, per eV and atom and averaged over about 0.1 eV, is highest (0.52) at +0.15 eV. Within 1.5 eV of the Fermi level it is lowest (0.11) at −0.50 eV."]}, "run_times": {"this_property": ["Our DFT code, r²SCAN+rVV10 single point with density of states (14 atoms, 7×7×7 k-mesh, 14×14×14 k-mesh for the density of states): 2.2 min on 16 vCPUs (Intel Xeon)."]}}